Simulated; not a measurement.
{"material": "amorphous Ta₆₈Hf₁₈Y₁₄ oxide", "nominal_atomic_percent": {"Hf": 5.5, "O": 69.42, "Ta": 20.8, "Y": 4.28}, "how_its_cells_were_made": "The learned potential PET-MAD-S 1.6 cooled 6 melts of about 100 atoms (starting temperature 4200 to 4500 K) at 93 to 99 K/ps, with its pressure corrected to DFT's, to 45% of their starting temperature, and then to 300 K in a few ps. VASP, in r²SCAN+rVV10 without spin, then relaxed each glass's atoms and volume at 0 K. Springs kept the hot anions from pairing. So fast a quench leaves more disorder than a real glass has, and the composition may really crystallise or unmix.", "cells": 6, "density": {"method": "The volume that VASP's r²SCAN+rVV10 gave after the learned potential's quench.", "known_error": "It was 4% from the measured density (root mean square) in 45 oxide glasses and dense films.", "g_per_cm3": 7.66}, "thermal_conductivity": {"method": "Calculated by the harmonic theory of Allen and Feldman, in r²SCAN+rVV10 without spin, by our plane-wave PAW DFT code. That relaxed each cell's atoms again at its volume, to 0.003 eV/Å, and found its force constants by perturbation theory, at 500 eV and Γ. They were interpolated to 4×4×4 wavevectors, with the long-ranged forces of the Born charges. A mode's diffusivity sums its couplings to the others by the heat flux, and we gave that sum's delta function a Gaussian's standard deviation of 1 to 1.1 meV, which is four spacings of the lower half of the modes. The modes have Bose–Einstein statistics, and the structure is frozen at every temperature. Anharmonicity, the long free paths of sound waves, any electrons' heat and a film's interfaces are left out.", "known_error": "It usually reads low, and it failed its check on films. For about 55 bulk oxide glasses at room temperature, it gave a median 0.8 of the measured value, and 0.65 to 1.1 for eight in ten. About a quarter of those were measured as diffusivities, which we multiplied by our own heat capacities. For 19 oxide and nitride films the median was 0.8 too, but that range was 0.5 to 1.6, and it predicted the changes between one laboratory's films no better than assuming none. In–Zn and In–Ga–Zn oxides read 0.45 to 0.75, and no oxide of Hf or Zr could be checked. Other temperatures are nearly unchecked, and the cold values can be much lower still, as Si₃N₄'s was at 100 K.", "numerical_tests": "In tests on three to fourteen oxide cells each, other k-points, a higher cutoff or HSE06 moved the value at 300 K by under 2%. Twice the atoms moved Al₂O₃'s by 2%, and SiO₂'s by −1 ± 8%. VASP's force constants, with our own sum, agreed within 3% in two cells.", "cautions": ["Some of these results are doubtful; see the notes after them."], "at_300_k_w_per_m_k": 0.714, "its_standard_error_over_the_cells": 0.02, "by_cell_at_300_k_w_per_m_k": {"1": 0.766, "2": 0.778, "3": 0.632, "4": 0.707, "5": 0.7, "6": 0.698}, "thermal_diffusivity_at_300_k_mm2_per_s": 0.312, "by_temperature_w_per_m_k": {"100 K": 0.371, "150 K": 0.499, "200 K": 0.593, "250 K": 0.662, "300 K": 0.714, "400 K": 0.78, "500 K": 0.819, "600 K": 0.843}, "notes_on_the_results": {"cautions": ["In cells 4 and 5, some interpolated modes away from Γ are imaginary, and are left out."]}}, "minimum_thermal_conductivity": {"method": "Cahill and Pohl's formula, for comparison, with the speeds of sound from Voigt's averages of VASP's r²SCAN+rVV10 elastic constants. For those a learned potential proposed how the ions follow a strain.", "known_error": "For about 75 oxides and nitrides, the value at 300 K was a median 1.0 times the measured one, and 0.7 to 1.6 for eight in ten. Such cells' Young's moduli average about a fifth under the measured ones, so the speeds are probably a tenth low.", "longitudinal_and_transverse_speeds_km_per_s": [4.31, 2.28], "at_300_k_w_per_m_k": 0.8, "at_high_temperature_w_per_m_k": 0.87}, "thermodynamics": {"method": "Our harmonic sums over the same r²SCAN+rVV10 modes of our DFT code, at constant volume.", "known_error": "They weren't checked against measurements. They leave out anharmonicity, expansion, the glass transition and the configurational entropy.", "heat_capacity_j_per_g_k": {"100 K": 0.131, "150 K": 0.191, "200 K": 0.237, "250 K": 0.272, "300 K": 0.299, "400 K": 0.333, "500 K": 0.353, "600 K": 0.366}, "vibrational_entropy_at_300_k_j_per_k_and_mole_of_atoms": 20.6, "zero_point_energy_mev_per_atom": 69.9}, "vibrations": {"method": "Our sums over the same harmonic r²SCAN+rVV10 modes and Allen–Feldman diffusivities of our DFT code, with the cells pooled. A participation ratio is 1 where all atoms share a mode's energy equally.", "known_error": "They weren't checked against measurements. In four cells of various glasses, VASP's wavenumbers agreed within about 5 cm⁻¹ (root mean square). So small a cell describes the lowest band poorly, and overstates a localised mode's participation ratio.", "columns": ["per cent of the modes", "their mean diffusivity in mm²/s", "per cent of the conductivity at 300 K", "their mean participation ratio at Γ", "per cent of the infrared intensity at Γ, by the Born charges of every cell"], "by_wavenumber_per_cm": {"0 to 100": [10.9, 0.509, 23.6, 0.25, 0.7], "100 to 200": [18.8, 0.339, 26.2, 0.33, 4.6], "200 to 300": [16.4, 0.261, 16.3, 0.38, 13.0], "300 to 400": [13.5, 0.27, 12.5, 0.34, 17.7], "400 to 500": [12.1, 0.229, 8.3, 0.28, 15.6], "500 to 600": [7.8, 0.233, 4.6, 0.21, 15.6], "600 to 700": [8.4, 0.259, 4.4, 0.21, 17.9], "700 to 800": [4.6, 0.318, 2.4, 0.21, 8.1], "800 to 900": [4.5, 0.253, 1.4, 0.18, 4.8], "900 to 1000": [3.0, 0.112, 0.3, 0.08, 2.0], "1000 to 1100": [0.1, 0.013, 0.0, 0.04, 0.0]}}, "dielectric_response": {"method": "Perturbation theory in r²SCAN+rVV10 by our DFT code, on a shifted 2×2×2 mesh, with the ions' part from the harmonic modes at Γ. One soft mode can dominate that part in a cell, so these are medians over every cell.", "known_error": "These weren't themselves checked against measurements. In 356 oxide cells both constants were a median 2% above those of a method in VASP, whose static constant erred by about 25% against measured oxides. That one was 1.6 to 1.8 times too high for five of nine films with much La or Zr, and only 0.4 to 0.6 of the four highest measured constants, those of Nb₂O₅, SrTa₂O₆, LaLuO₃ and a bismuth borate.", "electronic_dielectric_constant": 4.24, "static_dielectric_constant": 18.7, "mean_born_charges_e": {"Hf": 5.23, "O": -2.44, "Ta": 5.9, "Y": 4.15}}, "run_times": ["r²SCAN+rVV10 relaxation, perturbation theory with a field and Allen–Feldman sums in our DFT code, 6 runs (98 to 102 atoms): 564 to 777 s each on 16 vCPUs (AMD EPYC)."]}